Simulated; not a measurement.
{"formula": "MoSbOF9", "space_group": "P2_1/c", "property": "surface energy and band edges", "of": {"face": "(1 0 -2)", "termination": "F, with F at 0.59 Å beneath it as cut"}, "method": {"name": "r²SCAN+rVV10 on a slab, with HSE06 for the band edges that are marked so", "program": "dft", "known_error": "In our tests on ten faces, ionisation energies were on average 0.4 eV off in HSE06 and 0.8 in r²SCAN, and up to 1.1 and 1.7 too low (MgO), and seven faces' affinities 0.3 and 0.4 eV off on average, and up to 0.9 and 1.2; the surface energy is untested."}, "notes": ["The band edges are the crystal's own, and leave out the face's states in the gap.", "Layers, chains or molecules can stay where the learned potential left them, with forces under the limit, so the outer atoms' moves are unsure.", "The cut isn't flat, but goes round some atoms.", "The cut breaks no bond between nearest neighbours.", "The slab is bare and stoichiometric. A learned potential (PET-OMat) chose its cut and starting positions, from which r²SCAN+rVV10 relaxed it, with its middle held. A reconstruction may have been missed.", "The values leave out spin–orbit coupling.", "The remaining notes are on the crystal's structure and ground state.", "In a wide-gap oxide of Ti, V, Nb, Ta, Mo or W, the gap in r²SCAN+rVV10 is typically 0 to 15% below the measured edge of absorption, by our tests."], "values": {"surface_energy_J_per_m2": 0.13, "ionisation_energy_eV": 10.27, "electron_affinity_eV": 6.12, "ionisation_energy_hse06_eV": 11.44, "electron_affinity_hse06_eV": 5.77, "gap_at_face_eV": 4.01, "empty_surface_states_below_conduction_bottom_eV": 0.13, "tensile_surface_stress_averaged_over_directions_N_per_m": 0.0, "outer_atoms_move_out_from_slab_middle_A": {"F": 0.01}}, "structure": {"cell": {"a": 7.143, "b": 10.259, "c": 11.451, "beta": 126.07}, "sites": [["Mo", "4e", 0.0021, 0.1828, 0.1536], ["Sb", "4e", 0.4014, 0.0181, 0.6844], ["O", "4e", 0.2589, 0.7467, 0.4417], ["F", "4e", 0.0498, 0.5199, 0.3125], ["F", "4e", 0.0346, 0.1377, 0.0123], ["F", "4e", 0.1308, 0.2531, 0.3311], ["F", "4e", 0.1662, 0.1502, 0.6461], ["F", "4e", 0.1869, 0.6109, 0.145], ["F", "4e", 0.2806, 0.0227, 0.489], ["F", "4e", 0.3763, 0.1128, 0.2815], ["F", "4e", 0.3963, 0.6541, 0.7766], ["F", "4e", 0.4835, 0.5154, 0.6207]], "relaxed_in": "r²SCAN+rVV10", "starting_structure": "a measured one from the Crystallography Open Database", "slab": {"atoms": 144, "thickness_A": 16.6, "surface_cell": {"a": 10.26, "b": 11.94, "gamma": 90.0}}}, "ground_state": {"method": "r²SCAN+rVV10", "program": "dft", "energy_above_hull_meV_per_atom": 0, "magnetic_order": "none"}, "notes_on_the_results": {"notes": ["The remaining notes are on the crystal's structure and ground state.", "Its volume ends 9% smaller than in the measured structure from which it began. The calculation leaves out thermal and zero-point expansion."]}, "run_times": {"this_property": ["The learned potential PET-OMat, first guess at the structure, which DFT may not use (48 atoms): 16 s on 4 vCPUs (AMD EPYC).", "The learned potential PET-OMat, screening and relaxations of candidate slabs, 4 runs: from 5.7 min (at most 128 atoms, 1 face) to 19 min (at most 200 atoms, 7 faces) on 16 vCPUs (AMD EPYC), summing to 43 min.", "r²SCAN+rVV10 relaxation in a fixed cell, 6 runs (cell with vacuum): from 72 s (96 atoms, 4 k-points, 6 steps) to 4.9 min (144 atoms, 6 k-points, 9 steps) on 16 vCPUs (Intel Xeon), summing to 15 min.", "r²SCAN+rVV10 single point, 12 runs: from 14 s (48 atoms, 18 k-points) to 2.0 min (144 atoms, 6 k-points, cell with vacuum) on 16 vCPUs (Intel Xeon), summing to 10 min.", "r²SCAN+rVV10 single point with band energies, 5 runs: from 10 s (48 atoms, 12 k-points, bands at 1 k-point) to 4.7 min (144 atoms, 4 k-points, bands at 12 k-points, cell with vacuum) on 16 vCPUs (Intel Xeon), summing to 12 min.", "HSE06 single point with band energies (48 atoms, 12 k-points, bands at 1 k-point): 23 s on 32 vCPUs (Intel Xeon).", "HSE06 single point, 3 runs (96 atoms, 4 k-points, cell with vacuum): 4.3 to 5.8 min each on 16 vCPUs (Intel Xeon), summing to 15 min.", "Together these used 26 vCPU-hours.", "These runs were for 3 cuts of its faces together."]}}